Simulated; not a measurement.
{"fragment": "CCC", "formula": "C3", "face": "Ni(111)", "about": "Part of a network of reactions for the thermal atomic layer deposition of Ni on itself. The slab was cut from the crystal at rev-vdW-DF2's lattice (a = 3.497 Å), and is 6.1 Å thick, with its lowest 50% of atoms held. It's a magnet in rev-vdW-DF2, with up to 0.7 μB on an atom, and the learned potentials that proposed its structures take no spin. In rev-vdW-DF2's tests of this slab with Cl, CO and an adatom, a finer k-mesh than the energies' moved an energy of adsorption by up to 0.01 eV (0.8%), a wider cell (where the site was the same) by 0.007 eV (0.4%), and more held layers by 0.01 eV (0.6%), where the percentages are of those energies' mean size. r²SCAN+rVV10 makes the clean slab a stronger magnet than rev-vdW-DF2 does (0.81 μB an atom against 0.65), and can stand apart on it: counted from CH₄ and H₂, it puts a C atom 0.48 eV higher, against at most 0.13 on the pure metals without spin.", "method": "Plane-wave PAW DFT. rev-vdW-DF2 made the structures and vibrations, from starts that learned potentials proposed, and r²SCAN+rVV10, optB88-vdW and RPBE are single points on those structures. optB88-vdW is close kin to rev-vdW-DF2, so their agreement shows little, and RPBE has no dispersion, so it binds large fragments too weakly. A star marks what is adsorbed. Each fragment is alone in its cell on a clean face, where a film that grows is crowded and rough. Energies are electronic, with no zero-point energy unless they say so. The slab is Ni64, with its lowest 32 atoms held, in a cell of 0.85 nm² by 20 Å, with a dipole correction. Its k-mesh is 2×2 shifted for structures and 3×3 shifted for energies, which are extrapolated from a Gaussian smearing of 0.2 eV. Each energy had a search for lower electronic states. rev-vdW-DF2's also tested for a magnet, and the other methods have spin only where it found one. Free molecules and solids were relaxed in rev-vdW-DF2 too, in cells and meshes of their own, and each method has one cutoff for them and the slab. Atoms count as bonded within 1.22 times the sum of their covalent radii plus 0.1 Å, and hollows of different stacking aren't told apart. Wavenumbers are with the slab held still, so by the reduced mass the stretch of a bond to one of its atoms is too low, by up to about half where that atom is much the lighter.", "search": "The learned potential PET-MAD relaxed 112 starts, which were made by docking it at random sites. It then tried 64 changes to the lowest. Another learned potential relaxed 144 more starts. DFT relaxed 4 of the proposed structures.", "known_errors": ["Against 9 binding energies of H, O and small molecules on Ru, Rh and Ir, derived from measurements, the mean absolute error was 0.33 eV (29% of the mean size) in rev-vdW-DF2, 0.49 (43%) in r²SCAN+rVV10, 0.33 (29%) in optB88-vdW and 0.29 (25%) in RPBE. In rev-vdW-DF2, all of them were too strong. RPBE's error is mostly that of NH₃ and two alkanes, which it binds too weakly or not at all. In rev-vdW-DF2, 7 differences between them of over 0.2 eV (0.61 on average) were 25% off, and 100% had the right sign. So rev-vdW-DF2 missed our pass mark (0.2 eV and 25%, with differences under 50% off and 85% right in sign). Trends between faces are barely tested. No measured case had a halogen, a precursor or a large ligand, or was on Mo or a compound.", "No measured case had B, Si, P, a bare cluster or a C–C scission, and the error in an energy of formation grows with each atom.", "A random 75 early fragments were searched again, about three times as hard and from another seed. In rev-vdW-DF2 that found a state over 0.1 eV lower (3% of a mean formation energy) in 6 of them, by at most 0.8 eV. The larger ones among them had had about 50 to 65 starts on PET-MAD, where later ones have 112."], "formation_energy_eV": {"reaction": "3 CH4(g) → CCC* + 6 H2(g)", "rev-vdW-DF2": 5.28, "r²SCAN+rVV10": 5.83, "optB88-vdW": 5.34, "RPBE": 6.31, "range": "1.03 eV, 18% of their mean size (0.55 eV without RPBE)", "signs": "agree"}, "formation_energy_per_atom_eV": {"rev-vdW-DF2": 1.76, "r²SCAN+rVV10": 1.94, "optB88-vdW": 1.78, "RPBE": 2.1}, "in_rev-vdW-DF2": {"bonded": "C to 3 Ni (×2); C to 1 Ni", "bonds_to_the_slab_Å": {"C1–Ni(s)": [1.83, 1.9, 2.03], "C2–Ni(s)": [1.99], "C3–Ni(s)": [1.83, 1.9, 2.03]}, "own_bonds_Å": {"C1–C2": 1.35, "C2–C3": 1.35}, "bader_charge_e": -0.97, "bader_charges_e": {"C1": -0.34, "C2": -0.3, "C3": -0.34}, "work_function_eV": {"clean": 5.33, "with_it": 5.39}, "d_band_centre_of_the_bonded_atoms_when_clean_eV": -1.46, "moment_of_the_cell_μB": {"clean": 41.45, "with_it": 39.41}, "largest_move_of_a_slab_atom_Å": 0.17, "wavenumbers_cm-1": "210 271 352 396 448 465 484 1146 1494", "poses_and_their_eV_above_it_on_the_structures_mesh": [["C to 3 Ni (×2); C to 1 Ni", 0.0], ["C to 3 Ni (×2); C to 1 Ni", 0.04], ["C to 3 Ni (×2); C to 1 Ni", 0.29], ["C to 3 Ni (×2); C to 2 Ni", 0.36]], "structure_Å": "C1 0.00 0.00 1.29; C2 -0.77 -1.04 1.68; C3 -1.28 -2.22 1.29; Ni(s) 0.09 -1.54 -0.04; Ni(s) -1.28 0.71 0.07; Ni(s) 1.26 0.70 0.16; Ni(s) -1.26 -3.67 0.16; Ni(s) -2.54 -1.47 0.07"}, "run_times": ["a search for a fragment's poses with the learned potential PET-MAD (67 atoms): 291 s on 16 vCPUs (AMD EPYC).", "relaxations with a learned potential, and not DFT (67 atoms): 10 s on one shared H100.", "rev-vdW-DF2 relaxation of a slab, 5 runs (64 to 67 atoms): 78 to 289 s each on 16 vCPUs (AMD EPYC, Intel Xeon).", "rev-vdW-DF2 single point on a slab, with a search for lower electronic states, 3 runs (64 to 67 atoms): 79 to 234 s each on 16 vCPUs (AMD EPYC, Intel Xeon).", "r²SCAN+rVV10 single point on a slab, with a search for lower electronic states, 2 runs (64 to 67 atoms): 303 to 447 s each on 16 vCPUs (AMD EPYC).", "optB88-vdW single point on a slab, with a search for lower electronic states, 2 runs (64 to 67 atoms): 140 to 296 s each on 16 vCPUs (AMD EPYC, Intel Xeon).", "RPBE single point on a slab, with a search for lower electronic states, 2 runs (64 to 67 atoms): 141 to 329 s each on 16 vCPUs (Intel Xeon).", "rev-vdW-DF2 force constants of an adsorbate by finite differences in the DFT code (67 atoms): 553 s on 16 vCPUs (AMD EPYC)."]}